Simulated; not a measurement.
{"formula": "NiGa2S4", "space_group": "P-3m1", "property": "dielectric response", "method": {"name": "r²SCAN+rVV10 finite displacements for the vibrations and the Born charges, by forces and Berry phases, and PBEsol+U (U = 6.2 eV on Ni) perturbation theory for the electronic permittivity, at 0 K, in its magnetic order and averaged over that order's domains", "program": "dft", "known_error": "In our tests on magnetic insulators, nearly all with a U, PBEsol's electronic permittivity on its own structures was typically 17% above the measured one (17 crystals, whose mean errors ran from 5 to 40%), and in CrN, where it stood in as it does here, both permittivities were about 35% above those of one measured film, but no tested crystal was made of layers or chains."}, "notes": ["The indices and the reflectance, at normal incidence, hold well below the gap and above the vibrations, and the polarisability is by Clausius and Mossotti's relation. A single permittivity is a mean over directions, and the single index and the reflectance follow from the mean electronic permittivity. The principal indices are listed lowest first, and the birefringence is their spread.", "Tensors have x along a and y in the plane of a and b, and a Born tensor is that of the atom at its site's listed position, with a row for each direction of the field. An element's sites are numbered in the structure's order.", "The listed frequencies are harmonic, at Γ and transverse, with each degenerate set given once. Stability away from Γ wasn't calculated.", "The remaining notes are on the crystal's structure and ground state.", "Without a U, the gap in r²SCAN+rVV10 of a compound with moments on an open d shell can be several times too narrow.", "r²SCAN+rVV10 can choose the wrong magnetic order, or give one to a crystal that really has none."], "caution": "Some of these results are doubtful; see the notes after them.", "structure": {"cell": {"a": 3.612, "c": 12.022}, "sites": [["Ni", "1a", 0, 0, 0], ["Ga", "2d", "1/3", "2/3", 0.2818], ["S", "2d", "1/3", "2/3", 0.0991], ["S", "2d", "1/3", "2/3", 0.6327]], "relaxed_in": "r²SCAN+rVV10", "starting_structure": "a calculated one from the Materials Project"}, "values": {"static_permittivity": 9.24, "electronic_permittivity": 6.84, "ionic_permittivity": 2.41, "refractive_index": 2.61, "principal_refractive_indices": [2.464, 2.687, 2.687], "birefringence": 0.223, "reflectance_below_the_gap": 0.2, "electronic_polarisability_Å3_per_formula_unit": 21.4, "static_permittivity_tensor": [[10.4, 0, 0], [0, 10.4, 0], [0, 0, 6.88]], "electronic_permittivity_tensor": [[7.22, 0, 0], [0, 7.22, 0], [0, 0, 6.07]], "born_charges_e": [{"site": "Ni", "mean": 1.24, "tensor": [[1.55, 0, 0], [0, 1.55, 0], [0, 0, 0.62]]}, {"site": "Ga", "mean": 2.45, "tensor": [[2.63, 0, 0], [0, 2.63, 0], [0, 0, 2.11]]}, {"site": "S1", "mean": -1.14, "tensor": [[-1.05, 0, 0], [0, -1.05, 0], [0, 0, -1.32]]}, {"site": "S2", "mean": -1.93, "tensor": [[-2.35, 0, 0], [0, -2.35, 0], [0, 0, -1.09]]}], "infrared_active_frequencies_cm-1": [62, 180, 269, 292, 307, 411], "permittivity_that_each_adds": [0.15, 0.02, 0.96, 1.03, 0.06, 0.19], "other_optical_frequencies_cm-1": [46, 125, 209, 292, 323, 458], "highest_polar_longitudinal_frequency_cm-1": 431}, "measured": ["Measured: highest zone-centre phonon 450 cm⁻¹ (trigonal layered, single crystal, Raman scattering)."], "ground_state": {"method": "r²SCAN+rVV10", "program": "dft", "energy_above_hull_meV_per_atom": 0, "magnetic_order": "antiferromagnetic"}, "notes_on_the_results": {"notes": ["Perturbation theory here doesn't take r²SCAN with spin, so the electronic permittivity is PBEsol+U's, on the same structure. HSE06 gave no electronic permittivity. The response to a field didn't converge with the k-points of our usual mesh, and no finer one was run. So PBEsol stood in for HSE06, with a U of 6.2 eV on Ni. In our tests PBEsol+U's value was 8 to 34% above HSE06's in seven magnets, and 81% in one with a narrow gap, so it doesn't compare well with another crystal's in HSE06.", "Of the 2.41 that the ions add to the mean permittivity, 1.03 comes from the vibration at 292 cm⁻¹ (kinetic energy 71% S and 26% Ga) and 0.96 from that at 269 cm⁻¹ (55% S and 41% Ni). The lowest vibration that adds 0.1 or more is at 62 cm⁻¹ (38% Ni, 35% S and 27% Ga), and adds 0.15. The polar vibrations' mean frequency, weighted by what each adds and taken over inverse squares, is 191 cm⁻¹.", "The lowest optical vibration's kinetic energy is 70% Ga and 30% S, and the highest one's 76% S and 24% Ga.", "With so narrow a gap the electronic permittivity can be far off.", "The structure's symmetry forbids piezoelectricity.", "For comparison, the crystal was relaxed again and calculated wholly in PBEsol, with a U of 6.2 eV on Ni, without dispersion forces. Its volume there is 2.1% larger. That gives a mean electronic permittivity of 6.63 and a static one of 9.14, with the lowest vibration at 41 cm⁻¹. That relaxation, and any run in PBEsol with phonons or Berry phases, count in this record's times, but not in its values.", "The remaining notes are on the crystal's structure and ground state.", "Learned potentials relaxed some other structures of this formula and put them higher, and DFT didn't calculate them, so one may still be lower.", "In rougher runs, whose k-points may differ, another magnetic order has nearly the lowest one's energy, and a gap in r²SCAN+rVV10 that is about 0.4 eV wider.", "In its magnetic order, a distortion shifts atoms by up to 0.02 Å, which is averaged out in the structure that is given."]}, "run_times": {"this_property": ["r²SCAN+rVV10 finite-difference Γ-point phonons with their ground state (28 atoms, 40 k-points, spin-polarised): 64 min on 16 vCPUs (AMD EPYC).", "r²SCAN+rVV10 single point with Berry-phase polarisation, 29 runs (28 atoms, 90 k-points, spin-polarised): 3.5 to 9.2 min each on 16 vCPUs (AMD EPYC), summing to 3.3 h.", "HSE06 single point (28 atoms, 20 k-points, spin-polarised): 88 s on 16 vCPUs (AMD EPYC).", "HSE06 DFPT permittivity and Born charges with their ground state (28 atoms, 20 k-points, spin-polarised): 2.6 h on 32 vCPUs (AMD EPYC).", "PBEsol+U single point (28 atoms, 16 k-points, spin-polarised): 33 s on 4 vCPUs (AMD EPYC).", "PBEsol+U single point (28 atoms, 84 k-points, spin-polarised): 32 s on 16 vCPUs (Intel Xeon).", "PBEsol+U single point with band energies, 4 runs (28 atoms, 84 k-points, spin-polarised): from 41 s (bands at 37 k-points) to 63 s (bands at 65 k-points) on 16 vCPUs, summing to 3.2 min.", "PBEsol+U DFPT permittivity and Born charges with their ground state (28 atoms, 40 k-points, 576-point k-mesh for the field's response in a reduced basis, spin-polarised): 21 min on 32 vCPUs (Intel Xeon).", "PBEsol+U relaxation, 2 runs (28 atoms, spin-polarised): 26 s (84 k-points, 2 steps) and 27 s (16 k-points, 8 steps) on 16 vCPUs (AMD EPYC).", "PBEsol+U DFPT Γ-point phonons, permittivity and Born charges with their ground state (28 atoms, 40 k-points, 576-point k-mesh for the field's response in a reduced basis, spin-polarised): 81 min on 32 vCPUs (Intel Xeon).", "Together these used 208 vCPU-hours."]}}